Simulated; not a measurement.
{"formula": "RbTlVCl4", "space_group": "I4mm", "property": "Bader charges", "method": {"name": "r²SCAN+U+rVV10 (U = 1 eV on V), with Bader's analysis of the density", "program": "our DFT code", "known_error": "In our tests on over 100 crystals, our DFT code's and VASP's mean charges of an element differed by 0.01 e in the median, and by about 0.3 e at most, in perchlorates, where our DFT code's match a calculation with all the electrons."}, "notes": ["A Bader charge is not an oxidation state: in a salt it's usually smaller, and in an alloy it also counts how the atoms share the space.", "Our own script averages the atoms' charges, and gives any maximum of the density on a bond between two like atoms of a non-metal or metalloid to those atoms.", "The values leave out spin–orbit coupling.", "The remaining notes are on the crystal's structure and ground state.", "In our tests on five chlorides and bromides, the gap in r²SCAN with a U was up to 1.5 eV too narrow.", "With spin–orbit coupling a gap in r²SCAN+U+rVV10 is usually too narrow, so it needn't be nearer the real one than the gap without.", "r²SCAN+U+rVV10 can choose the wrong magnetic order, or give one to a crystal that really has none."], "values": {"mean_charges_e": {"Rb": 0.87, "Tl": 0.78, "V": 1.45, "Cl": -0.77}, "mean_basin_volumes_Å3": {"Rb": 27.5, "Tl": 32.1, "V": 11.0, "Cl": 29.9}}, "structure": {"cell": {"a": 4.919, "c": 15.935}, "sites": [["Rb", "2a", 0, 0, 0], ["Tl", "2a", 0, 0, 0.2858], ["V", "2a", 0, 0, 0.6436], ["Cl", "2a", 0, 0, 0.4859], ["Cl", "2a", 0, 0, 0.8001], ["Cl", "4b", 0, 0.5, 0.145]], "relaxed_in": "r²SCAN+U+rVV10 (U = 1 eV on V)", "starting_structure": "a calculated one from the Alexandria database"}, "ground_state": {"method": "r²SCAN+U+rVV10", "program": "our DFT code", "energy_above_hull_meV_per_atom": 33, "magnetic_order": "antiferromagnetic"}, "run_times": {"this_property": ["Our DFT code, r²SCAN+U+rVV10 single point with Bader charges (14 atoms, 120 k-points, spin-polarised): 47 s on 16 vCPUs (Intel Xeon)."]}}